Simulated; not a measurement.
{"formula": "Ca2InRuO6", "space_group": "C2/m", "property": "infrared spectrum", "method": {"name": "r²SCAN, from the harmonic vibrations at Γ and the Born charges, with those charges from Berry phases, and with the electronic permittivity in HSE06", "program": "dft", "known_error": "In our tests of r²SCAN on 200 measured infrared and Raman lines of 41 crystals, half of the frequencies were within 1.6% and nine in ten within 7%, soft ones worst, but no intensity was compared with a measurement; none of those tests was on a magnet."}, "notes": ["In our tests HSE06's electronic permittivity was 5% below the measured one in MnO, and 7 to 25% below PBEsol+U's in four oxides.", "By symmetry, the optical modes are 7Ag + 5Bg, seen in Raman spectra alone; and 6Au + 9Bu, seen in infrared spectra alone.", "Only a few kinds of bond are examined in naming a mode's motion, so it may also stretch others.", "The magnetic order has less symmetry than the atoms, and the modes are averaged over its domains, so any splitting that it causes is left out.", "The lines are at their harmonic, transverse frequencies. Stability away from Γ wasn't calculated. Intensities are areas, averaged over directions and for a mole of the formula as it's written. A relative one has the largest as 100, and is null where symmetry forbids the line. Brackets give the direction of the field that is absorbed. Only the main shares of the kinetic energy are given.", "The remaining notes are on the crystal's structure and ground state.", "r²SCAN can choose the wrong magnetic order, or give one to a crystal that really has none."], "caution": "The crystal's structure or ground state is in some doubt; see the notes after the results.", "values": {"infrared_active_lines": 15, "strongest_line_cm-1": 577, "its_intensity_km_per_mol": 2176, "total_intensity_km_per_mol": 11533, "highest_polar_longitudinal_frequency_cm-1": 774, "lines": [{"frequency_cm-1": 88, "symmetry": "Au (∥ b)", "relative_intensity": 24, "raman_active": false, "kinetic_energy": "O 52%, Ca 45%"}, {"frequency_cm-1": 108, "symmetry": "Bg", "relative_intensity": null, "raman_active": true, "kinetic_energy": "O 55%, Ca 45%"}, {"frequency_cm-1": 133, "symmetry": "Bg", "relative_intensity": null, "raman_active": true, "kinetic_energy": "O 94%"}, {"frequency_cm-1": 183, "symmetry": "Bu (⊥ b)", "relative_intensity": 3, "raman_active": false, "kinetic_energy": "In 53%, Ca 35%"}, {"frequency_cm-1": 197, "symmetry": "Au (∥ b)", "relative_intensity": 12, "raman_active": false, "kinetic_energy": "In 54%, O 30%, Ca 16%"}, {"frequency_cm-1": 208, "symmetry": "Ag", "relative_intensity": null, "raman_active": true, "kinetic_energy": "Ca 100%"}, {"frequency_cm-1": 211, "symmetry": "Bu (⊥ b)", "relative_intensity": 42, "raman_active": false, "kinetic_energy": "Ca 47%, O 27%, In 19%"}, {"frequency_cm-1": 222, "symmetry": "Bu (⊥ b)", "relative_intensity": 8, "raman_active": false, "kinetic_energy": "Ca 38%, In 38%, Ru 15%"}, {"frequency_cm-1": 231, "symmetry": "Bg", "relative_intensity": null, "raman_active": true, "kinetic_energy": "O 52%, Ca 48%"}, {"frequency_cm-1": 235, "symmetry": "Ag", "relative_intensity": null, "raman_active": true, "kinetic_energy": "Ca 93%"}, {"frequency_cm-1": 259, "symmetry": "Bu (⊥ b)", "relative_intensity": 26, "raman_active": false, "kinetic_energy": "Ru 35%, Ca 33%, In 18%"}, {"frequency_cm-1": 266, "symmetry": "Au (∥ b)", "relative_intensity": 12, "raman_active": false, "kinetic_energy": "O 66%, Ca 19%"}, {"frequency_cm-1": 310, "symmetry": "Au (∥ b)", "relative_intensity": 3, "raman_active": false, "kinetic_energy": "O 94%"}, {"frequency_cm-1": 326, "symmetry": "Ag", "relative_intensity": null, "raman_active": true, "kinetic_energy": "O 94%"}, {"frequency_cm-1": 337, "symmetry": "Au (∥ b)", "relative_intensity": 26, "raman_active": false, "kinetic_energy": "Ru 49%, O 42%"}, {"frequency_cm-1": 354, "symmetry": "Bu (⊥ b)", "relative_intensity": 19, "raman_active": false, "kinetic_energy": "O 73%, Ru 23%"}, {"frequency_cm-1": 363, "symmetry": "Bu (⊥ b)", "relative_intensity": 54, "raman_active": false, "kinetic_energy": "O 55%, Ru 38%"}, {"frequency_cm-1": 393, "symmetry": "Bg", "relative_intensity": null, "raman_active": true, "kinetic_energy": "O 99%"}, {"frequency_cm-1": 398, "symmetry": "Ag", "relative_intensity": null, "raman_active": true, "kinetic_energy": "O 100%"}, {"frequency_cm-1": 404, "symmetry": "Bu (⊥ b)", "relative_intensity": 51, "raman_active": false, "kinetic_energy": "O 78%, Ru 15%"}, {"frequency_cm-1": 445, "symmetry": "Ag", "relative_intensity": null, "raman_active": true, "kinetic_energy": "O 99%"}, {"frequency_cm-1": 529, "symmetry": "Ag", "relative_intensity": null, "raman_active": true, "kinetic_energy": "O 100%", "motion": "stretches Ru–O"}, {"frequency_cm-1": 541, "symmetry": "Bu (⊥ b)", "relative_intensity": 78, "raman_active": false, "kinetic_energy": "O 94%", "motion": "stretches Ru–O"}, {"frequency_cm-1": 556, "symmetry": "Bg", "relative_intensity": null, "raman_active": true, "kinetic_energy": "O 100%", "motion": "stretches Ru–O"}, {"frequency_cm-1": 577, "symmetry": "Au (∥ b)", "relative_intensity": 100, "raman_active": false, "kinetic_energy": "O 92%", "motion": "stretches Ru–O"}, {"frequency_cm-1": 624, "symmetry": "Bu (⊥ b)", "relative_intensity": 72, "raman_active": false, "kinetic_energy": "O 94%", "motion": "stretches Ru–O"}, {"frequency_cm-1": 755, "symmetry": "Ag", "relative_intensity": null, "raman_active": true, "kinetic_energy": "O 100%", "motion": "stretches Ru–O"}]}, "structure": {"cell": {"a": 9.55, "b": 5.582, "c": 5.591, "beta": 124.46}, "sites": [["Ca", "4i", 0.2475, 0, 0.725], ["In", "2a", 0, 0, 0], ["Ru", "2d", 0, 0.5, 0.5], ["O", "4i", 0.2659, 0, 0.1557], ["O", "8j", 0.0629, 0.2578, 0.3263]], "relaxed_in": "r²SCAN", "starting_structure": "a calculated one, made by putting other elements into a structure from the Materials Project or the Crystallography Open Database and relaxing it with the learned potential PET-OMat"}, "ground_state": {"method": "r²SCAN", "program": "dft", "energy_above_hull_meV_per_atom": 28, "magnetic_order": "antiferromagnetic"}, "notes_on_the_results": {"notes": ["The Born charges, as means over directions and each element's atoms, are 2.47 for Ca, 4.43 for In, 6.09 for Ru and −2.58 for O. A line's dipole needn't follow from the mean Born charges, since their principal values run from −4.44 to −1.51 for O.", "The remaining notes are on the crystal's structure and ground state.", "Without a U, the gap in r²SCAN of a compound with moments on an open d shell can be several times too narrow.", "The ground state leaves out spin–orbit coupling, which is strong on Ru, and can change or remove the moments, and with them the order and any gap."]}, "run_times": {"this_property": ["r²SCAN finite-difference Γ-point phonons with their ground state (20 atoms, 96 k-points, spin-polarised): 3.0 min on one H100 GPU.", "r²SCAN single point with Berry-phase polarisation, 16 runs (20 atoms, 245 k-points, spin-polarised): 23 to 28 s each on one H100 GPU, summing to 6.8 min.", "r²SCAN single point with Berry-phase polarisation, 15 runs (20 atoms, 245 k-points, spin-polarised): 2.4 to 6.1 min each on 16 vCPUs, summing to 51 min.", "HSE06 single point (20 atoms, 36 k-points, spin-polarised): 46 s on 16 vCPUs (AMD EPYC).", "HSE06 DFPT permittivity and Born charges with their ground state (20 atoms, 36 k-points, spin-polarised): 61 min on 32 vCPUs (Intel Xeon).", "Together these used 46 vCPU-hours and 9.7 min of an H100."]}}